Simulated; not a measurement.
{"formula": "Y6CoCu5", "space_group": "Immm", "property": "Bader charges", "method": {"name": "r²SCAN, with Bader's analysis of the density", "program": "our DFT code", "known_error": "In our tests on over 100 crystals, our DFT code's and VASP's mean charges of an element differed by 0.01 e in the median, and by about 0.3 e at most, in perchlorates, where our DFT code's match a calculation with all the electrons."}, "notes": ["A Bader charge is not an oxidation state: in a salt it's usually smaller, and in an alloy it also counts how the atoms share the space.", "Our own script averages the atoms' charges, and gives any maximum of the density on a bond between two like atoms of a non-metal or metalloid to those atoms.", "Electrons between the atoms, as in an electride, count as an atom's unless the density has a maximum there.", "The remaining notes are on the crystal's structure and ground state.", "r²SCAN puts the magnetic metals Cr, Fe and Co too low in energy beside many of their compounds, so one that has been made can seem unstable, most of all where that element is among its competing phases.", "r²SCAN can give a metal moments that are too large, or that the real one lacks, and can choose the wrong order."], "values": {"mean_charges_e": {"Y": 1.49, "Co": -1.54, "Cu": -1.49}, "mean_basin_volumes_Å3": {"Y": 16.6, "Co": 24.7, "Cu": 24.6}}, "structure": {"cell": {"a": 4.897, "b": 6.887, "c": 14.674}, "sites": [["Y", "4g", 0, 0.2465, 0], ["Y", "8l", 0, 0.2521, 0.3344], ["Co", "2b", 0, 0.5, 0.5], ["Cu", "2c", 0.5, 0.5, 0], ["Cu", "4i", 0, 0, 0.1639], ["Cu", "4j", 0.5, 0, 0.3342]], "relaxed_in": "r²SCAN", "starting_structure": "a calculated one from the Alexandria database"}, "ground_state": {"method": "r²SCAN", "program": "our DFT code", "energy_above_hull_meV_per_atom": 29, "magnetic_order": "antiferromagnetic"}, "run_times": {"this_property": ["Our DFT code, r²SCAN single point with Bader charges (24 atoms, 216 k-points, spin-polarised): 2.0 min on 16 vCPUs (AMD EPYC)."]}}